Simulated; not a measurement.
{"formula": "Sr2Mo2N5", "space_group": "Pmm2", "property": "relaxed structure and formation energy", "method": {"name": "r²SCAN", "program": "dft", "known_error": "On compounds other than oxides and halides in our tests, it missed measured formation enthalpies by 0.06 eV per atom and volumes by 1.6% on average. Its competing phases and elements may have used one too. Put on one zero, their energies agreed within 0.13 meV per atom in nine of ten, but about one magnetic run in fifty ended in another state."}, "notes": ["A learned potential took the relaxation's first steps, and DFT finished it. No distortion of lower symmetry was looked for, except any that an order of spins or orbitals brings, so the crystal may be unstable against one.", "The hull is built from a list of measured and predicted phases of these elements, in the same method. Most of those were relaxed by a learned potential and then loosely by DFT, which in a few left the potential's cell as it was.", "In our tests the cohesive energies of 22 transition metals missed by 0.4 eV per atom on average, and a compound carries its elements' errors in proportion.", "The states at the Fermi level are averaged over about 0.1 eV.", "A label such as Sr1 counts that element's sites, in the structure's order.", "The formation energy is relative to fcc Sr (ferromagnetic in r²SCAN, unlike the real metal; the moments lower that metal by about 8 meV per Sr atom), bcc Mo and N₂ molecules.", "Our list of phases has no other structure of this formula, so none was compared."], "structure": {"cell": {"a": 3.521, "b": 7.743, "c": 5.081}, "sites": [["Sr", "1a", 0, 0, 0], ["Sr", "1b", 0, 0.5, 0.0665], ["Mo", "2h", 0.5, 0.2364, 0.5294], ["N", "1c", 0.5, 0, 0.6269], ["N", "2g", 0, 0.3038, 0.6509], ["N", "2h", 0.5, 0.2509, 0.1814]], "relaxed_in": "r²SCAN", "before_relaxation": {"source": "a guess, made by putting other elements into another crystal's structure, and relaxing or resizing it with learned potentials", "space_group": "Pmm2", "cell": {"a": 3.532, "b": 7.772, "c": 5.039}, "sites": [["Sr", "1a", 0, 0, 0], ["Sr", "1b", 0, 0.5, 0.0515], ["Mo", "2h", 0.5, 0.2351, 0.5164], ["N", "1c", 0.5, 0, 0.6085], ["N", "2g", 0, 0.3023, 0.6351], ["N", "2h", 0.5, 0.2488, 0.1646]]}}, "values": {"formation_energy_eV_per_atom": -0.892, "energy_above_hull_meV_per_atom": 0, "cohesive_energy_eV_per_atom": 5.2, "band_gap_eV": 0.0, "states_at_fermi_level_per_eV_per_atom": 0.28, "unenhanced_sommerfeld_coefficient_mJ_per_K2_per_mol_of_atoms": 0.66, "density_g_per_cm3": 5.24, "volume_Å3_per_atom": 15.39, "magnetic_order": "none", "dimensions_of_bonding": 3, "is_polar": true, "nearest_neighbours_Å": {"Mo–N": 1.77, "Sr–N": 2.59}, "neighbours": {"Sr1": "8 N (2 at 2.59, 4 at 2.78 and 2 at 2.95 Å)", "Sr2": "8 N (2 at 2.60, 4 at 2.68 and 2 at 3.34 Å)", "Mo": "4 N (1 at 1.77, 1 at 1.90 and 2 at 1.94 Å) [MoN₄, with angles of 100, 108, 109 and 131°]", "N1": "2 Mo at 1.90 Å (150° apart) and 2 Sr at 2.59 Å", "N2": "2 Mo at 1.94 Å (131° apart) and 3 Sr (1 at 2.60, 1 at 2.95 and 1 at 3.34 Å)", "N3": "1 Mo at 1.77 Å and 4 Sr (2 at 2.68 and 2 at 2.78 Å)"}, "shortest_distances_of_other_pairs_Å": {"Sr–Mo": 3.49, "Sr–Sr": 3.52, "Mo–Mo": 3.52}, "lowest_mixture_of_other_formulas": [{"formula": "Sr3Mo2N6", "space_group": "C2", "share_of_atoms": 0.698, "formation_energy_eV_per_atom": -0.966, "structure_is_by_analogy": true}, {"formula": "Sr2Mo6N9", "space_group": "Amm2", "share_of_atoms": 0.27, "formation_energy_eV_per_atom": -0.797, "structure_is_from": "our own calculations"}, {"formula": "N2", "space_group": "Pa-3", "share_of_atoms": 0.032, "formation_energy_eV_per_atom": -0.016, "structure_is_from": "the Materials Project"}], "energy_above_that_mixture_meV_per_atom": -2}, "notes_on_the_results": {"notes": ["Through its 8 N, Sr1 shares faces with 4 Sr, edges with 4 Mo, and corners with 6 Sr and 4 Mo. Through its 8 N, Sr2 shares faces with 2 Sr, edges with 4 Sr and 4 Mo, and corners with 6 Sr and 4 Mo. Through its 4 N, Mo shares edges with 4 Sr, and corners with 4 Sr and 3 Mo (Mo–N–Mo 131 to 150°).", "The relaxed crystal is itself among the listed phases, one built by analogy with a form of La₂Mo₂N₅.", "No lower state came from starting with parallel or opposed spins. The first, coarse run had moments, which died in the relaxation."]}, "run_times": {"relaxation_and_ground_state": ["The learned potential PET-MAD, first guess at the structure, which DFT may not use (9 atoms): 12 s on 4 vCPUs (AMD EPYC).", "r²SCAN single point, 9 runs (9 atoms): from 9 s (240 k-points, light settings) to 23 s (660 k-points) on 4 vCPUs (AMD EPYC), summing to 2.4 min.", "r²SCAN single point, 5 runs (spin-polarised, light settings): from 9 s (18 atoms, 135 k-points) to 25 s (9 atoms, 240 k-points) on 16 vCPUs (AMD EPYC), summing to 69 s.", "r²SCAN relaxation, 2 runs (9 atoms, 288 k-points, spin-polarised, 7 steps): 31 to 34 s each on 16 vCPUs (AMD EPYC).", "r²SCAN single point with band energies (9 atoms, 324 k-points, bands at 275 k-points): 14 s on 16 vCPUs (AMD EPYC).", "Together these used 50 vCPU-minutes."]}}